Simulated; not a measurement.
{"formula": "NaMnPuCl6", "space_group": "P-31c", "property": "effective masses", "method": {"name": "r²SCAN+U+rVV10 without spin–orbit coupling or phonons, as the bare bands' conductivity masses, averaged over each edge's carriers at 300 K", "program": "The DFT code and BoltzTraP2 26.3.1"}, "notes": ["A carrier's mass is the harmonic mean over directions.", "The distance to the next band is the least at one k-point, among the states within 0.1 eV of the edge.", "The masses are averaged over magnetic domains.", "The moments are held in their order, which a real crystal may have lost at 300 K. Another order, even of nearly the same energy, can halve or double a heavy mass.", "Values are capped at 50 mₑ. A heavier mass is only rough, and the interpolation's noise can make it far too light.", "These masses can depend strongly on the U, and with the same U two codes differed by a quarter in one of our tests. Real carriers in such a crystal may hop as small polarons, which are left out.", "In reality an actinide's 5f bands are much changed by spin–orbit coupling and by correlation, which are left out, so the figures for any edge that is made of them are only a rough guide.", "The remaining notes are on the crystal's structure and ground state.", "A partly filled 5f shell has several states in r²SCAN, and a calculation can end in one that is up to 0.1 eV per atom above the lowest, with another gap and another ranking of the magnetic orders.", "r²SCAN puts the filled 5f levels of plutonium too high and the empty ones too low, so the real gap may be much wider than r²SCAN's, as it was by 1.5 to 2 eV in our tests of three dioxides.", "With spin–orbit coupling a gap in r²SCAN+U+rVV10 is usually too narrow, so it needn't be nearer the real one than the gap without.", "r²SCAN+U+rVV10 can choose the wrong magnetic order, or give one to a crystal that really has none."], "caution": "Some of these results are doubtful; see the notes after them.", "values": {"electron_mass_mₑ": "over 50", "electron_masses_by_direction_mₑ": {"in the ab plane": "over 50", "along c": "over 50"}, "electron_density_of_states_mass_mₑ": 21, "effective_density_of_conduction_states_at_300_K_per_cm3": 2.5e+21, "conduction_bottom_at": "L", "distance_to_the_next_conduction_band_of_its_spin_eV": 0.09, "hole_mass_mₑ": "over 50", "hole_masses_by_direction_mₑ": {"in the ab plane": "over 50", "along c": "over 50"}, "hole_density_of_states_mass_mₑ": 25, "effective_density_of_valence_states_at_300_K_per_cm3": 3.1e+21, "valence_top_at": "M", "distance_to_the_next_valence_band_of_its_spin_eV": 0.06}, "structure": {"cell": {"a": 6.728, "c": 11.954}, "sites": [["Na", "2b", 0, 0, 0], ["Mn", "2c", "1/3", "2/3", 0.25], ["Pu", "2d", "2/3", "1/3", 0.25], ["Cl", "12i", 0.0211, 0.3587, 0.1284]], "relaxed_in": "r²SCAN+U+rVV10 (U = 1.7 eV on Mn)", "starting_structure": "a calculated one from the Alexandria database"}, "ground_state": {"method": "r²SCAN+U+rVV10", "program": "dft", "energy_above_hull_meV_per_atom": 36, "magnetic_order": "antiferromagnetic"}, "notes_on_the_results": {"notes": ["Electrons, whose edge lies at L: 140 mₑ in the ab plane and 9300 along c, with a harmonic mean of 220. Their density-of-states mass, with all bands and valleys, is 21.3 mₑ. At the edge's own wavevector, the next band of its spin lies 0.13 eV higher. Among the states within 0.1 eV of the edge, that vertical distance falls to about 0.09 eV.", "The valence band comes within 0.02 eV of its top at L too.", "Holes, whose edge lies at M: 560 mₑ in the ab plane and over 100000 along c, with a harmonic mean of 840. Their band comes within 0.02 eV of that edge at L, where the gap counts as direct. Their density-of-states mass, with all bands and valleys, is 24.9 mₑ. At the edge's own wavevector, the next band of its spin lies 0.10 eV lower. Among the states within 0.1 eV of the edge, that vertical distance falls to about 0.06 eV.", "HSE06 puts the valence top at A, so the holes' masses may differ from these.", "The gap of these bands, 1.15 eV, is well under HSE06's, 3.61, so their edges may be other states than the real ones, or have other shapes.", "The remaining notes are on the crystal's structure and ground state.", "The ground state's moments on plutonium are the spins alone, without the orbital moments that spin–orbit coupling brings. The real moments on plutonium, and their order, may be quite different, or they may vanish.", "A distortion to a lower symmetry strains the crystal by up to 0.8% and shifts atoms by up to 0.02 Å, which is averaged out in the structure that is given."], "on_the_method": {"known_error": "We have no test on magnets or on bands as narrow as its electrons' and holes', whose masses depend strongly on the functional and the U, and whose real carriers often hop as small polarons."}}, "run_times": {"this_property": ["r²SCAN+U+rVV10 single point with band energies, 4 runs (18 atoms, 96 k-points, spin-polarised): from 2.5 min (bands at 28 k-points) to 11 min (bands at 320 k-points) on 16 vCPUs (Intel Xeon), summing to 27 min.", "BoltzTraP2, band interpolation and Boltzmann transport (18 atoms, 10 bands, 34 irreducible k-points): 3 s on 4 vCPUs (AMD EPYC).", "Together these used 7.2 vCPU-hours."]}}